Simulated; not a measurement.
{"formula": "CaLaIr4Ga4", "space_group": "P4/mmm", "property": "Mössbauer parameters", "of": {"nucleus": "193Ir"}, "method": {"name": "r²SCAN", "program": "dft", "known_error": "These runs use's own PAW data, which differ from the ground state's."}, "notes": ["Spin–orbit coupling is left out, which can move the gradients at and beside Ir. In our tests it moved some heavy elements' by next to nothing, and Bi's in Bi₂Se₃ by over half."], "structure": {"cell": {"a": 4.294, "c": 10.032}, "sites": [["Ca", "1a", 0, 0, 0], ["La", "1d", 0.5, 0.5, 0.5], ["Ir", "4i", 0, 0.5, 0.2488], ["Ga", "2g", 0, 0, 0.369], ["Ga", "2h", 0.5, 0.5, 0.1278]], "relaxed_in": "r²SCAN", "starting_structure": "a calculated one, made by putting other elements into a structure from the Materials Project or the Crystallography Open Database and relaxing it with the learned potential PET-OMat"}, "values": {"sites": {"Ir": {"isomer_shift_mm_per_s": -0.28, "quadrupole_splitting_mm_per_s": 2.95, "Vzz_1e21_V_per_m2": 19.1, "asymmetry": 0.02, "Vzz_axis": "along c"}}}, "ground_state": {"method": "r²SCAN", "program": "dft", "energy_above_hull_meV_per_atom": 8, "magnetic_order": "none"}, "notes_on_the_results": {"notes": ["The parameters are for atoms at rest. Velocities are for the γ ray of 73 keV. The splitting has the sign of eQVzz, for the ground level's tabulated quadrupole moment Q of +751 mb (Stone, IAEA, INDC(NDS)-0833, 2021).", "By Löwdin's projections in the DFT code, Ir's d orbitals hold 8.11 electrons, and dxy + dx²−y² − (dxz + dyz)/2 − dz² is −0.19, with z along the axis of Vzz. These counts move charge from anions to cations, so they compare only between sites with like neighbours, and to about 0.03 electron. A positive imbalance makes Vzz more positive, but uneven p orbitals, which aren't counted, often outweigh it.", "The isomer shift is against Ir metal, from the density at the nucleus by a straight line that is fitted to the measured shifts of 7 sites. So few sites make the known error itself unsure, and five of them are complex ions, which we calculated in salts of our own choice."]}, "run_times": {"this_property": ["r²SCAN single point with electric field gradients (10 atoms, 2,250 k-points): 2.4 min on 4 vCPUs (Intel Xeon).", "r²SCAN single point with electric field gradients on a coarser k-mesh as a check (10 atoms, 1,024 k-points): 89 s on 4 vCPUs (Intel Xeon).", "r²SCAN single point (10 atoms, 486 k-points): 29 s on 4 vCPUs (AMD EPYC).", "Together these used 17 vCPU-minutes."]}}